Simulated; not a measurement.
{"formula": "Sr2CuGaO3S", "space_group": "P4/nmm", "property": "point defect", "of": {"defect": "La on Sr's site", "site": ["Sr", "2c", 0.25, 0.25, 0.1843]}, "method": {"name": "DD-RSH-CAM supercell at one k-point, with the atoms held where r²SCAN left them after a search in PBEsol, and corrected for its size", "program": "VASP 6.6.1, with our DFT code for the band gap and the permittivities, and pydefect 0.10.1 for the correction", "known_error": "Seventeen donors' levels were 0.19 eV from measured ones on average, but the six deeper than 0.1 eV were 0.4 off and the worst 1.7."}, "notes": ["Charges from +1 to −1 were calculated, in a supercell of 128 atoms whose images lie 10.9 Å apart. There, at one mean-value k-point, away from Γ, VASP relaxed eleven defect structures with PBEsol, and then, with r²SCAN, the best at each charge that the defect held. A relaxation stops, often at its first step in the second functional, once it is predicted to gain under 4 meV more in the first or 8 meV in the second, and that gain is counted. One that runs out of steps may have up to 50 meV left. The size correction (after Kumagai and Oba) uses a static permittivity of 13.2 to 16.0 by axis. Of two sites it is on the one that is lowest at a charge of +1, by 0.08 eV in PBEsol. Its other charges were started only there, and on another site its levels may differ.", "VASP then ran DD-RSH-CAM on two of the defect's structures and on the perfect cell, with the atoms held. Those are the states that were stable in r²SCAN or might become so, with any other spin that lay lowest in PBEsol but that neither of the two could hold, and the hybrid hasn't tested any other charge. The valence-band top is the perfect cell's highest level, moved by r²SCAN's step from its k-point to the true top, and the gap of 3.1 eV is DD-RSH-CAM's by our DFT code. DD-RSH-CAM's share of exact exchange falls from 100% at short range to 20% at long range, which is the inverse of the crystal's electronic permittivity, and is half way between at 0.3 Å. In our tests DD-RSH-CAM gives Cu₂O its measured gap, but makes those of CuCl, CuBr and CuI 0.5 to 0.8 eV too wide.", "Only the nearest neighbours are listed, so longer bonds may be left out.", "A shallow level's depth isn't the hybrid's own, since the model takes its mass and permittivity from the study in r²SCAN.", "The remaining notes are on the crystal's structure and ground state.", "r²SCAN puts Cu's and Ag's filled d levels too high, so such a compound's gap is typically 0.8 to 1.5 eV too narrow, and can close."], "caution": "Some of these results are doubtful; see the notes after them.", "structure": {"origin_choice": 2, "cell": {"a": 3.858, "c": 15.749}, "sites": [["Sr", "2c", 0.25, 0.25, 0.1843], ["Sr", "2c", 0.25, 0.25, 0.4133], ["Cu", "2a", 0.75, 0.25, 0], ["Ga", "2c", 0.25, 0.25, 0.6884], ["O", "2c", 0.25, 0.25, 0.5693], ["O", "4f", 0.75, 0.25, 0.2884], ["S", "2c", 0.25, 0.25, 0.9099]], "relaxed_in": "r²SCAN", "starting_structure": "a calculated one from the Materials Project"}, "values": {"host_band_gap_eV": 3.09, "stable_charges": [1, 0], "transition_levels": [{"charges": "+1/0", "above_valence_band_eV": 3.07, "below_conduction_band_eV": 0.02, "kind": "shallow donor"}]}, "ground_state": {"method": "r²SCAN", "program": "our DFT code", "energy_above_hull_meV_per_atom": 15, "magnetic_order": "none"}, "notes_on_the_results": {"notes": ["As the Fermi level rises through the gap, the defect's charge goes from +1 to 0. (+1/0) is shallow: no deeper state of its electron was found, and a hydrogen-like model with a calculated band mass of 0.31 free-electron masses binds it by roughly 0.019 eV. No negative state was found to be stable in the gap.", "Counting from the valence-band top, the study from r²SCAN's energies, in HSE06's gap of 2.1 eV, has (+1/0) shallow, about 0.019 eV from the conduction-band bottom by a hydrogen-like model.", "At a charge of +1, it has 4 O at 2.44 Å and 4 S at 3.08 Å, where Sr had 4 O at 2.53 Å and 4 S at 3.11 Å.", "In DD-RSH-CAM some of the charge is in a band at a charge of 0, so that state is left out.", "Where La has a partly filled d or f shell, its levels are less sure, since its structures and spins come from semilocal functionals, and a hybrid too can misplace such a shell. At a charge of −1 the extra electrons spread widely from each of the search's usual starting structures that settled in PBEsol, whose conduction band lies too low. So four distorted starting structures were relaxed again at a k-point where that band lies 1.00 eV higher. None gave a settled structure with those electrons localised in the gap. A DX centre isn't ruled out.", "These further numbers aren't settled. A state at a charge of 0 isn't counted, since some of the charge is in a band. If it is counted, then by DD-RSH-CAM's own states, at +1 and 0, (+1/0) lies 0.10 eV inside the conduction band. The energy of so spread an electron depends on the cell. At its one k-point, the perfect crystal's lowest empty level lies 0.57 eV above the conduction-band bottom, and the electron gains up to 0.29 eV by exchange with itself."]}, "run_times": {"this_property": ["Our DFT code, r²SCAN DFPT permittivity and Born charges with their ground state (16 atoms, 98 k-points, further k-points of its own for the field's response): 48 s on 16 vCPUs (AMD EPYC).", "Our DFT code, RPA@r²SCAN dielectric matrix at one q-point with its ground state (16 atoms, 4 k-points, 978 empty bands, 150 eV screening cutoff): 30 s on 16 vCPUs (AMD EPYC).", "Our DFT code, DD-RSH-CAM single point (16 atoms, 98 k-points): 1.9 min on 16 vCPUs (AMD EPYC).", "Our DFT code, r²SCAN single point (16 atoms, 36 k-points): 10 s on 4 vCPUs (AMD EPYC).", "Our DFT code, HSE06 single point (16 atoms, 98 k-points): 77 s on 16 vCPUs (AMD EPYC).", "Our DFT code, r²SCAN single point with band energies (16 atoms, 98 k-points, bands at 4 k-points): 14 s on 4 vCPUs (AMD EPYC).", "Our DFT code, r²SCAN DFPT Γ-point phonons, permittivity and Born charges with their ground state (16 atoms, 98 k-points, further k-points of its own for the field's response): 64 s on 16 vCPUs (AMD EPYC).", "pydefect, finite-size charge corrections, 12 runs: 2 to 3 s each on 4 vCPUs (AMD EPYC), summing to 29 s.", "Its runs, timed or not, include those on the perfect crystal, and the semilocal search for the defect's structures."]}}